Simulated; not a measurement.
{"formula": "KNaMnSi4O10", "space_group": "P-1", "property": "altermagnetism and spin splitting", "method": {"name": "r²SCAN+U (U = 1.7 eV on Mn)", "program": "dft", "known_error": "Its classing of a given order agreed with a second analysis for all 137 antiferromagnets in our tests, so it is as sure as the calculated order and structure."}, "notes": ["These values belong to the calculated collinear order, which may well not be the real one, and another order would have others.", "The remaining notes are on the crystal's structure and ground state.", "In our tests on oxides of divalent Mn or Ni, the gap in r²SCAN with a U was mostly too narrow, by up to 1.8 eV.", "r²SCAN+U can choose the wrong magnetic order, or give one to a crystal that really has none."], "values": {"is_altermagnet": false, "largest_spin_moment_within_a_sphere_μB": 4.16}, "structure": {"cell": {"a": 7, "b": 8.171, "c": 9.989, "alpha": 105.76, "beta": 99.28, "gamma": 114.69}, "sites": [["K", "2i", 0.1652, 0.2982, 0.491], ["Na", "2i", 0.1604, 0.6257, 0.9105], ["Mn", "2i", 0.3399, 0.3936, 0.0912], ["Si", "2i", 0.0633, 0.8619, 0.2323], ["Si", "2i", 0.2929, 0.677, 0.3695], ["Si", "2i", 0.3686, 0.1347, 0.7684], ["Si", "2i", 0.4622, 0.796, 0.7127], ["O", "2i", 0.0341, 0.2859, 0.9327], ["O", "2i", 0.109, 0.0753, 0.7065], ["O", "2i", 0.1258, 0.7661, 0.3452], ["O", "2i", 0.1939, 0.4619, 0.2561], ["O", "2i", 0.2775, 0.0712, 0.2678], ["O", "2i", 0.328, 0.6838, 0.5367], ["O", "2i", 0.3688, 0.941, 0.784], ["O", "2i", 0.4205, 0.6352, 0.7806], ["O", "2i", 0.4653, 0.1725, 0.6346], ["O", "2i", 0.4996, 0.3216, 0.9167]], "relaxed_in": "r²SCAN+U (U = 1.7 eV on Mn)", "starting_structure": "a measured one from the Crystallography Open Database"}, "ground_state": {"method": "r²SCAN+U", "program": "dft", "energy_above_hull_meV_per_atom": 0, "magnetic_order": "antiferromagnetic"}, "notes_on_the_results": {"notes": ["In the calculated order, spins are opposed in all of the Mn–Mn pairs at 3.34 Å. The real crystal's pattern can be another.", "It isn't an altermagnet, since an inversion takes one spin's atoms to the other's, which makes the two spins' bands the same at every k-point. None of the orders that were searched is one."]}}